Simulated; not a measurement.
{"formula": "Rb2SnBr2Cl4", "space_group": "I4/mmm", "property": "refractive index and optical absorption", "method": {"name": "r²SCAN+rVV10 by independent particles, moved to HSE06's gap, without excitons, local fields, phonons or spin–orbit coupling", "program": "dft", "known_error": "In our tests on 54 crystals with direct gaps over 1.2 eV, it missed the refractive index measured below the gap by 3% on average, while Abbe numbers were about a quarter too high, and absorption near the edge was often only half the measured."}, "notes": ["The onsets share the error of HSE06's gap. In our tests on 31 oxides and halides of Zn, Cd, Ga, In, Ge, Sn or Sb, HSE06's gap was nearly always narrower than the measured one, by 0.55 eV on average.", "The remaining notes are on the crystal's structure and ground state.", "The gap of a halide in r²SCAN+rVV10 is typically 25 to 35% too narrow, by our tests."], "caution": "Some of these results are doubtful; see the notes after them.", "values": {"refractive_index_at_long_wavelengths": 1.79, "electronic_permittivity": 3.19, "refractive_index_at_589_nm": 1.83, "refractive_index_at_589_nm_by_polarisation": {"across c": 1.81, "along c": 1.86}, "birefringence_at_long_wavelengths": 0.046, "birefringence_at_589_nm": 0.057, "abbe_number": 27, "onset_of_direct_absorption_at_1_per_μm_eV": 3.6, "onset_above_band_gap_eV": 0.53, "onset_of_direct_absorption_at_10_per_μm_eV": 4.44, "direct_absorption_at_589_nm_per_μm": 0, "efficiency_of_an_ideal_solar_cell_0.5_μm_thick_by_direct_absorption_percent": 0.8}, "structure": {"cell": {"a": 7.228, "c": 10.226}, "sites": [["Rb", "4d", 0, 0.5, 0.25], ["Sn", "2a", 0, 0, 0], ["Br", "4e", 0, 0, 0.2538], ["Cl", "8h", 0.2399, 0.2399, 0]], "relaxed_in": "r²SCAN+rVV10", "starting_structure": "a calculated one from the Alexandria database"}, "ground_state": {"method": "r²SCAN+rVV10", "program": "dft", "energy_above_hull_meV_per_atom": 5, "magnetic_order": "none"}, "notes_on_the_results": {"notes": ["Every transition is moved up by 0.77 eV, which makes the least direct gap 3.07 eV, as in HSE06. That is also its band gap.", "The transition across r²SCAN+rVV10's least direct gap, at Γ, is forbidden or nearly so: its Kane energy 2|p|²/m is under 0.01 eV. The first transition at that point whose mean Kane energy is 1 eV or more lies 0.48 eV higher.", "Direct absorption that is under 1 per μm, but can still matter in a thick piece, begins at the least direct gap of 3.07 eV.", "The polarisations' onsets lie close together: their spread, from where one reaches 1 per μm to where all do, is 0.03 eV.", "Up to 10 eV, the mean ε₂, smoothed by 0.1 eV, has peaks of 1.0 at 4.6 eV and 4.0 at 7.4 eV.", "Sunlight (AM1.5G) offers 1.5 mA/cm² above the band gap of 3.07 eV, of which a film 500 nm thick on a mirror, with no reflection at its front, absorbs 0.3. With only the radiative loss of a perfect absorber with that gap, a film's efficiency would be 0.8%.", "Spin–orbit coupling, which is left out, narrows the least direct gap by 0.11 eV, and may move the onsets by as much."]}, "run_times": {"this_property": ["HSE06 single point with band energies (9 atoms, 75 k-points, bands at 4 k-points): 13 s on 16 vCPUs (AMD EPYC).", "r²SCAN+rVV10 single point with independent-particle optics (9 atoms, 75 k-points, 85 bands, k·p interpolation between the k-points): 63 s on 4 vCPUs (Intel Xeon).", "r²SCAN+rVV10 single point with independent-particle optics (9 atoms, 75 k-points, 1 k-point for the optics, 18 empty bands): 33 s on 4 vCPUs (Intel Xeon).", "Together these used 9.9 vCPU-minutes."]}}